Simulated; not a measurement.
{"formula": "CoPd", "space_group": "Pmma", "property": "a calculation that gave no result", "of": {"calculation": "small strains"}, "method": {"name": "small strains, for the crystal as relaxed in r²SCAN", "program": "The DFT code for the ground state"}, "notes": ["The remaining notes are on the crystal's structure and ground state.", "r²SCAN puts the magnetic metals Cr, Fe and Co too low in energy beside many of their compounds, so one that has been made can seem unstable, most of all where that element is among its competing phases.", "r²SCAN can give a metal moments that are too large, or that the real one lacks, and can choose the wrong order."], "structure": {"cell": {"a": 4.269, "b": 2.648, "c": 4.648}, "sites": [["Co", "2e", 0.25, 0, 0.1557], ["Pd", "2f", 0.25, 0.5, 0.6732]], "relaxed_in": "r²SCAN", "starting_structure": "a calculated one from the Open Quantum Materials Database"}, "ground_state": {"method": "r²SCAN", "program": "dft", "energy_above_hull_meV_per_atom": 56, "magnetic_order": "ferromagnetic"}, "notes_on_the_results": {"notes": ["A strained cell's electrons did not reach self-consistency."]}, "run_times": {"this_calculation": ["r²SCAN relaxation in a fixed cell for the elastic constants, 3 runs (4 atoms, 7,616 k-points, spin-polarised, 5 steps): 8.4 to 11 min each on 16 vCPUs (AMD EPYC), summing to 30 min.", "r²SCAN relaxation in a fixed cell for the elastic constants, with its SCF unconverged, 4 runs (4 atoms, 7,616 k-points, spin-polarised, 2 steps): 11 to 20 min each on 16 vCPUs (AMD EPYC), summing to 59 min.", "Together these used 24 vCPU-hours."]}}